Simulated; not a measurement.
{"formula": "Cs2ReBr4Cl2", "space_group": "C2/m", "property": "band gap", "method": {"name": "HSE06, without phonons or spin–orbit coupling", "program": "dft", "known_error": "In our one test on a magnet of a 4d or 5d metal HSE06's gap was about 2 eV wider than the measured one, and in 44 magnetic insulators of 3d metals it missed by 0.7 eV on average."}, "notes": ["Whether the gap is direct is judged in the zone of the magnetic cell, which is twice as large as the crystal's primitive cell and folds its bands.", "Excitations within a partly filled d shell can absorb light far below this gap.", "Spin–orbit coupling, which is left out, may change this gap.", "The remaining notes are on the crystal's structure and ground state.", "The magnetic orders were compared without spin–orbit coupling, which is strong on Re, and can change which is lowest.", "r²SCAN+rVV10 can choose the wrong magnetic order, or give one to a crystal that really has none."], "values": {"band_gap_eV": 2.89, "gap_type": "indirect", "least_direct_gap_eV": 2.92, "band_gap_with_spin_orbit_eV": null}, "structure": {"cell": {"a": 12.711, "b": 7.358, "c": 6.142, "beta": 90.34}, "sites": [["Cs", "4i", 0.3311, 0, 0.7431], ["Re", "2a", 0, 0, 0], ["Br", "8j", 0.0815, 0.2437, 0.7669], ["Cl", "4i", 0.1538, 0, 0.2195]], "relaxed_in": "r²SCAN+rVV10", "starting_structure": "a calculated one, made by putting other elements into a structure from the Materials Project or the Crystallography Open Database and relaxing it with the learned potential PET-OMat"}, "ground_state": {"method": "r²SCAN+rVV10", "program": "dft", "energy_above_hull_meV_per_atom": 35, "band_gap_eV": 1.88, "band_gap_with_spin_orbit_eV": 1.65, "magnetic_order": "antiferromagnetic"}, "notes_on_the_results": {"notes": ["HSE06 with spin–orbit coupling isn't set up here for magnets. The change that the coupling makes in r²SCAN+rVV10 would leave a gap of 2.66 eV, but what it does to this partly filled shell there needn't hold in HSE06."]}, "run_times": {"this_property": ["HSE06 single point with band energies (18 atoms, 18 k-points, bands at 9 k-points, spin-polarised): 26 s on 32 vCPUs (AMD EPYC)."]}}